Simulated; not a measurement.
{"formula": "Na3Y3PtO8", "space_group": "R-3m", "property": "spin–orbit splittings at the band edges", "method": {"name": "r²SCAN with spin–orbit coupling", "program": "dft", "known_error": "In our tests on 11 semiconductors with no atom heavier than tellurium, r²SCAN's split-off energies were typically 5% under the measured ones (in Carrier and Wei, arXiv:cond-mat/0403409), while its gaps are usually too narrow, and its spin splittings have had only one test against measurement (Sakano et al., arXiv:1205.3005)."}, "notes": ["The bands, and so the gap, were made self-consistent with spin–orbit coupling, with no atom moved.", "The crystal has an inversion, which with time reversal keeps every level twofold, so no band's spins are split.", "Coordinates of k are in the reciprocal axes of the conventional cell.", "The remaining notes are on the crystal's structure and ground state.", "In our tests on compounds of Rh, Ir, Pd, Pt or Au with oxygen or a halogen, the gap in r²SCAN was typically 30 to 50% narrower than HSE06's, which may itself be too wide.", "With spin–orbit coupling a gap in r²SCAN is usually too narrow, so it needn't be nearer the real one than the gap without."], "caution": "Some of these results are doubtful; see the notes after them.", "structure": {"cell": {"a": 6.661, "c": 16.358}, "sites": [["Na", "9d", 0.5, 0, 0.5], ["Y", "9e", 0.5, 0, 0], ["Pt", "3a", 0, 0, 0], ["O", "6c", 0, 0, 0.2633], ["O", "18h", 0.1526, 0.8474, 0.0678]], "relaxed_in": "r²SCAN", "starting_structure": "a calculated one from the Alexandria database"}, "values": {"r²SCAN_gap_without_the_coupling_eV": 2.25, "r²SCAN_gap_with_the_coupling_eV": 2.11, "valence_top_at": "zone-boundary point k = (0, 0.5, 1)", "conduction_bottom_at": "zone-boundary point k = (0, 0.5, 1)", "valence_spin_splitting_meV": 0, "valence_spin_splitting_coefficient_α_eV_Å": 0, "conduction_spin_splitting_meV": 0, "conduction_spin_splitting_coefficient_α_eV_Å": 0}, "ground_state": {"method": "r²SCAN", "program": "dft", "energy_above_hull_meV_per_atom": 71, "magnetic_order": "none"}, "notes_on_the_results": {"notes": ["Without the coupling, the valence edge at the zone-boundary point k = (0, 0.5, 1) has three levels within 583 meV. With it, the second pair of levels there lies 433 meV lower than the first, and the third 892 meV lower. The closest fit to one threefold level has a split-off energy of 530 meV, with the reverse of the coupling's sign in p orbitals. That doesn't count as a value, since levels so far apart may be unrelated, and fit by chance.", "Without the coupling, the conduction edge isn't a threefold level that lies clear of the other bands, so it gets no split-off energy."]}, "run_times": {"this_property": ["r²SCAN+SOC single point with band energies (15 atoms, 50 k-points, with a search for the band edges over many further k-points): 22 s on 16 vCPUs (Intel Xeon)."]}}